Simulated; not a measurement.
{"formula": "Li2TlMnCl6", "space_group": "P-1", "property": "magnetic ground state among collinear orders", "method": {"name": "r²SCAN+U+rVV10 (U = 1.7 eV on Mn)", "program": "dft", "known_error": "On oxides and halides with a U in our tests, it told rightly whether a magnet has a net moment or is an antiferromagnet in 158 of 184, missed measured ordered moments by 0.3 μB on average, and gave an order to 10 of 11 that really have none. Its competing phases and elements may have used any of our builds. Put on one zero, their energies agreed within 0.13 meV per atom in nine of ten, but about one magnetic run in fifty ended in another state."}, "notes": ["The moments are spins alone, and a site's is that within a sphere whose radius is about 0.4 of its atom's shortest bond.", "A label such as Cl1 counts that element's sites, in the structure's order.", "The values with spin–orbit coupling rest on a further run, with no atom moved and the spins started along c. All the others leave it out.", "In our tests on five chlorides and bromides, the gap in r²SCAN with a U was up to 1.5 eV too narrow."], "caution": "Some of these results are doubtful; see the notes after them.", "structure": {"cell": {"a": 6.14, "b": 6.204, "c": 8.17, "alpha": 69.66, "beta": 66.52, "gamma": 62.71}, "sites": [["Li", "2i", 0.1546, 0.166, 0.488], ["Tl", "1a", 0, 0, 0], ["Mn", "1h", 0.5, 0.5, 0.5], ["Cl", "2i", 0.1197, 0.4449, 0.6844], ["Cl", "2i", 0.2465, 0.8871, 0.3038], ["Cl", "2i", 0.4445, 0.7494, 0.6811]], "relaxed_in": "r²SCAN+U+rVV10 (U = 1.7 eV on Mn)", "starting_structure": "a calculated one from the Alexandria database"}, "values": {"magnetic_order": "ferromagnetic", "kind_of_order_is_decided_in_this_method": false, "net_moment_μB_per_formula_unit": 4.0, "magnetisation_T": 0.19, "site_moments_μB": {"Mn": 3.81, "Cl1": -0.04, "Cl2": 0.04, "Cl3": -0.05}, "with_spin_orbit": {"sizes_of_spin_moments_μB": {"Mn": 3.81}, "net_spin_moment_μB_per_formula_unit": 4.0}, "without_it_on_the_same_k_points": {"sizes_of_spin_moments_μB": {"Mn": 3.81}, "net_spin_moment_μB_per_formula_unit": 4.0}, "list_of_orders": [{"order": "parallel spins", "energy_meV_per_magnetic_atom": 0}, {"order": "spins opposed in all of the Mn–Mn pairs at 6.14 Å, all at 6.20 Å and all at 8.03 Å", "energy_meV_per_magnetic_atom": 0.0}, {"order": "spins opposed in none of the Mn–Mn pairs at 6.14 Å, all at 6.20 Å and all at 8.03 Å", "energy_meV_per_magnetic_atom": 0.6}, {"order": "spins opposed in none of the Mn–Mn pairs at 6.14 Å, all at 6.20 Å and none at 8.03 Å", "energy_meV_per_magnetic_atom": 0.7}]}, "ground_state": {"method": "r²SCAN+U+rVV10", "program": "dft", "energy_above_hull_meV_per_atom": 69}, "notes_on_the_results": {"notes": ["By their coarse meshes of k-points, the list's energies can be several meV off.", "The magnetic order is undecided, since the lowest states are too close to rank with confidence. One of them has opposed spins and no net moment, and the values are for another.", "This is the lowest state found from eight collinear starts. The list's distances and energies, per Mn, are from rougher runs with fewer k-points, on the structure relaxed from parallel spins. With the full k-points, and relaxed only where that promised a gain, the best other state lies within 0.1 meV per Mn of it. The gap depends on the order: in r²SCAN+U+rVV10 and on the same k-points, another state, with opposed spins and no net moment, has a gap that is 0.18 eV wider. In the rougher runs, an opposed order at +0.7 meV per Mn has a gap in r²SCAN+U+rVV10 that is 0.32 eV wider than parallel spins'. The list leaves out further states, from +1.0 up.", "The electrons with a U may settle in several states, and this is the lowest that a search found in this cell."]}}